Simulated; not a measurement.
{"formula": "Rh5Ir4Zn", "space_group": "P4/mmm", "property": "Bader charges", "method": {"name": "r²SCAN, with Bader's analysis of the density", "program": "our DFT code", "known_error": "In our tests on over 100 crystals, our DFT code's and VASP's mean charges of an element differed by 0.01 e in the median, and by about 0.3 e at most, in perchlorates, where our DFT code's match a calculation with all the electrons."}, "notes": ["Sites are numbered by element in the order of the structure's list, and are given only where an element's atoms differ by 0.05 e or more.", "A Bader charge is not an oxidation state: in a salt it's usually smaller, and in an alloy it also counts how the atoms share the space.", "Our own script averages the atoms' charges, and gives any maximum of the density on a bond between two like atoms of a non-metal or metalloid to those atoms.", "Electrons between the atoms, as in an electride, count as an atom's unless the density has a maximum there.", "The values leave out spin–orbit coupling."], "values": {"mean_charges_e": {"Rh": 0.0, "Ir": -0.1, "Zn": 0.38}, "charges_of_unlike_sites_e": {"Rh1": 0.12, "Rh2": 0.11, "Rh3": -0.16}, "mean_basin_volumes_Å3": {"Rh": 13.6, "Ir": 14.9, "Zn": 11.1}}, "structure": {"cell": {"a": 2.707, "c": 18.915}, "sites": [["Rh", "1a", 0, 0, 0], ["Rh", "2g", 0, 0, 0.2022], ["Rh", "2g", 0, 0, 0.4016], ["Ir", "2h", 0.5, 0.5, 0.1008], ["Ir", "2h", 0.5, 0.5, 0.3035], ["Zn", "1d", 0.5, 0.5, 0.5]], "relaxed_in": "r²SCAN", "starting_structure": "a calculated one from the Alexandria database"}, "ground_state": {"method": "r²SCAN", "program": "our DFT code", "energy_above_hull_meV_per_atom": 31, "magnetic_order": "none"}, "run_times": {"this_property": ["Our DFT code, r²SCAN single point with Bader charges (10 atoms, 676 k-points): 40 s on 4 vCPUs (Intel Xeon)."]}}